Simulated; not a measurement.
{"formula": "K2TcI4Br2", "space_group": "C2/m", "property": "orbital make-up of the electronic states", "method": {"name": "r²SCAN+rVV10, with Löwdin's projections of the states", "program": "our DFT code", "known_error": "In our tests on 61 crystals, our DFT code and VASP agreed within 0.05 eV on a centre and 1 point on a share nine times in ten, but another choice of orbitals often changes a share by 10 to 60% of itself, and typically moves a centre by 0.1 eV, or by 0.3 for an early metal's d and 0.7 for a metal's p."}, "notes": ["Our DFT code projects the states on free atoms' orbitals, made orthogonal by Löwdin's method, and our own script averages over energy, so counts and shares are approximate.", "A shell's centre is the mean energy of the middle 80% of its filled states, over all its element's atoms, and its marks are the means around their 10% and 90% points. Its count includes its share of the bonds, so a formally empty shell has one too.", "Energies are from the valence-band top, and states are counted down to −12 eV, or −17 for K 3p, I 5p and Br 4p. A shell may have gaps between its marks, so its centre is a mean and needn't be a level. Weight in a distant band can pull a mark far out, and the centre too.", "The shares of the highest filled and the lowest empty state are means over any states that are degenerate with them. Those within 0.3 eV can differ, since a flatter band nearby can outweigh that state.", "The rest of the states lies in shells that aren't named, such as most elements' outer s, or in no orbital, as between the atoms. Most metals' empty p shells aren't projected on, so their neighbours' counts and shares take in part of that weight.", "These states are calculated without spin–orbit coupling, which would split Br 4p and I 5p.", "The remaining notes are on the crystal's structure and ground state.", "Without a U, the gap in r²SCAN+rVV10 of a compound with moments on an open d shell can be several times too narrow.", "r²SCAN+rVV10 can choose the wrong magnetic order, or give one to a crystal that really has none."], "values": {"filled_shells": {"K 3p": {"electrons_per_atom": 6.0, "centre_eV": -13.13, "lower_mark_eV": -13.2, "upper_mark_eV": -13.1}, "Tc 4d": {"electrons_per_atom": 5.5, "centre_eV": -2.96, "lower_mark_eV": -4.0, "upper_mark_eV": -0.9}, "I 5p": {"electrons_per_atom": 5.4, "centre_eV": -1.69, "lower_mark_eV": -3.5, "upper_mark_eV": -0.4}, "Br 4p": {"electrons_per_atom": 5.4, "centre_eV": -2.3, "lower_mark_eV": -4.0, "upper_mark_eV": -0.8}}, "shares_within_0.3_eV_of_the_valence_band_top_percent": {"I 5p": 88, "Tc 4d": 6, "Br 4p": 5, "the rest": 1}, "shares_within_0.3_eV_of_the_conduction_band_bottom_percent": {"Tc 4d": 79, "I 5p": 12, "Br 4p": 6, "the rest": 3}, "shares_of_the_highest_filled_state_percent": {"I 5p": 99, "Tc 4d": 1}, "shares_of_the_lowest_empty_state_percent": {"Tc 4d": 83, "Br 4p": 8, "I 5p": 5, "the rest": 4}}, "structure": {"cell": {"a": 10.25, "b": 11.453, "c": 7.442, "beta": 133.24}, "sites": [["K", "4h", 0, 0.226, 0.5], ["Tc", "2a", 0, 0, 0], ["I", "4g", 0, 0.2401, 0], ["I", "4i", 0.2984, 0, 0.4941], ["Br", "4i", 0.1937, 0, 0.9049]], "relaxed_in": "r²SCAN+rVV10", "starting_structure": "a calculated one from the Alexandria database"}, "ground_state": {"method": "r²SCAN+rVV10", "program": "our DFT code", "energy_above_hull_meV_per_atom": 6, "magnetic_order": "antiferromagnetic"}, "notes_on_the_results": {"notes": ["The highest energy at which K 3p holds most of the states is −13.03 eV, and the next band begins 0.70 eV above that."]}, "run_times": {"this_property": ["Our DFT code, r²SCAN+rVV10 single point with density of states (18 atoms, 48 k-points, 320-point k-mesh for the density of states, spin-polarised): 3.0 min on 16 vCPUs (Intel Xeon)."]}}